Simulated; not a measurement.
{"formula": "RbDyO2", "space_group": "R-3m", "property": "point defect", "of": {"defect": "Ba on Rb's site"}, "method": {"name": "HSE06 supercell at one k-point, with the atoms held where r²SCAN left them after a search in PBEsol, and corrected for its size", "program": "VASP 6.6.1, with our DFT code for the band gap and the permittivities, and pydefect 0.10.1 for the correction"}, "notes": ["Charges from +1 to −3 were calculated, in a supercell of 48 atoms whose images lie 9.7 Å apart. There, at one mean-value k-point, away from Γ, VASP relaxed 20 defect structures with PBEsol, and then, with r²SCAN, the best at each charge that the defect held. A relaxation stops, often at its first step in the second functional, once it is predicted to gain under 4 meV more in the first or 8 meV in the second, and that gain is counted. One that runs out of steps may have up to 50 meV left. The size correction (after Kumagai and Oba) uses a static permittivity of 10.0 to 17.0 by axis.", "Only the nearest neighbours are listed, so longer bonds may be left out.", "The remaining notes are on the crystal's structure and ground state.", "Dy is calculated as trivalent, with its 4f electrons held in the core, so their moment and levels are left out. Its PAW file is pslibrary's, regenerated with an added f projector that was set by agreement with VASP.", "The gap in r²SCAN is usually too narrow, but the 4f levels that are left out, above all Pr's and Tb's, can really lie inside a wide gap, and make the real one narrower still."], "caution": "Some of these results are doubtful; see the notes after them.", "values": {"host_band_gap_eV": 5.08, "stable_charges": [1, 0], "further_charges_may_be_stable": true, "transition_levels": [{"charges": "+1/0", "above_valence_band_eV": null, "below_conduction_band_eV": null}]}, "structure": {"cell": {"a": 3.478, "c": 19.527}, "sites": [["Rb", "3a", 0, 0, 0], ["Dy", "3b", 0, 0, 0.5], ["O", "6c", 0, 0, 0.2253]], "relaxed_in": "r²SCAN", "starting_structure": "a measured one from the Crystallography Open Database"}, "ground_state": {"method": "r²SCAN", "program": "our DFT code", "energy_above_hull_meV_per_atom": 0, "magnetic_order_without_4f_moments": "none"}, "notes_on_the_results": {"notes": ["VASP then ran HSE06 on three of the defect's structures and on the perfect cell, with the atoms held. Those are the states that were stable in r²SCAN or might become so, and the hybrid hasn't tested any other charge. The valence-band top is the perfect cell's highest level, moved by r²SCAN's step from its k-point to the true top, and the gap of 5.1 eV is HSE06's by our DFT code. The 4f electrons of Dy are held in the core, so any band edge, level or trapping that they would bring is left out.", "As the Fermi level rises through the gap, the defect's charge goes from +1 to 0. (+1/0) isn't settled: at a charge of 0, the study in r²SCAN, with self-interaction taken out, traps its electron, and the hybrid binds it less than that study does, and by under 0.6 eV if at all, on a structure from that study. It isn't known whether the defect can turn negative.", "Counting from the valence-band top, the study from r²SCAN's energies, in the same gap, has (+1/0) at 4.33 eV. That study's energy at a charge of 0 isn't plain r²SCAN's, whose self-interaction tends to spread a carrier. The trapped electron's energy is taken from its orbital, as calculated in the same structure without that carrier. Not all of that study's levels are settled.", "At a charge of +1, it has 6 O at 2.79 Å and 6 Rb at 3.54 to 3.57 Å, where Rb had 6 O at 2.91 Å and 6 Rb at 3.48 Å.", "With self-interaction taken out, the study in r²SCAN traps an electron 0.75 eV from the conduction-band bottom, at a charge of 0. Methods can differ by half an eV or more on such a carrier, even on one structure.", "At a charge of −1 the extra electrons spread widely from each of the search's usual starting structures that settled in PBEsol, whose conduction band lies too low. So four distorted starting structures were relaxed again at a k-point where that band lies 0.30 eV higher. The lowest structure that kept those electrons localised gave no such state back at the usual k-point, with its atoms held. A DX centre isn't ruled out.", "These further numbers aren't settled. A state at a charge of 0 isn't counted, since a carrier is bound less than in r²SCAN with its self-interaction taken out. If it is counted, then by HSE06's own states, at +1 and 0, (+1/0) lies 0.41 eV below the conduction-band bottom.", "No starting structure put a second electron into the first one's distortion, so a state with two may lie lower than any here, which would deepen its level or add one.", "HSE06 often makes so wide a gap too narrow, by a few tenths of an eV or, in the widest, by over 2 eV, so levels may lie further from one edge or both than is given, and one just inside the true gap may be missed.", "Another form of this crystal is 2 meV per atom lower, so this one may be unstable to a distortion that this supercell can't hold."], "on_the_method": {"known_error": "Twenty donors' levels were 0.13 eV from measured ones on average, but the eight deeper than 0.1 eV were 0.3 off and the worst 1.2."}}, "run_times": {"this_property": ["Our DFT code, r²SCAN single point (4 atoms, 196 k-points): 5 s on 4 vCPUs (AMD EPYC).", "Our DFT code, HSE06 single point with band energies (4 atoms, 81 k-points, bands at 2 k-points): 19 s on 16 vCPUs (AMD EPYC).", "Our DFT code, r²SCAN single point with band energies (4 atoms, 432 k-points, bands at 4 k-points): 7 s on 4 vCPUs (AMD EPYC).", "Our DFT code, r²SCAN DFPT Γ-point phonons, permittivity and Born charges with their ground state (4 atoms, 196 k-points, 256-point k-mesh for the field's response in a reduced basis, 672-point k-mesh for the sum of the electric susceptibility): 99 s on 4 vCPUs (Intel Xeon 6975P-C).", "pydefect, finite-size charge corrections, 31 runs: 2 to 3 s each on 4 vCPUs (AMD EPYC), summing to 88 s.", "Its runs, timed or not, include those on the perfect crystal, and the semilocal search for the defect's structures."]}}